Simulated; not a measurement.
{"formula": "Ca4Pu3RuN8", "space_group": "R-3m", "property": "magnetic ground state among collinear orders", "method": {"name": "r²SCAN", "program": "dft", "known_error": "On compounds of Ce, Yb and the actinides in our tests, it told rightly whether a magnet has a net moment or is an antiferromagnet in 29 of 41, and gave moments to 30 of 43 that have no magnetic order."}, "notes": ["The moments are spins alone, and a site's is that within a sphere whose radius is about 0.4 of its atom's shortest bond.", "A label such as N1 counts that element's sites, in the structure's order.", "The values with spin–orbit coupling rest on a further run, with no atom moved and the spins started along c. All the others leave it out. A small change in an actinide's spin doesn't show that the coupling matters little.", "The polarisation is averaged over about 0.1 eV.", "A partly filled 5f shell has several states in r²SCAN, and a calculation can end in one that is up to 0.1 eV per atom above the lowest, with another gap and another ranking of the magnetic orders. In our tests, r²SCAN's volumes for metals with moments on plutonium ran from 6% too small to 10% too large.", "The moments on plutonium are the spins alone, without the orbital moment, which opposes the spin and is usually as large or larger. The real moments on plutonium, and their order, may be quite different, and in many such metals they vanish.", "r²SCAN can give a metal moments that are too large, or that the real one lacks, and can choose the wrong order."], "caution": "Some of these results are doubtful; see the notes after them.", "structure": {"cell": {"a": 6.754, "c": 16.893}, "sites": [["Ca", "3a", 0, 0, 0], ["Ca", "9e", 0.5, 0, 0], ["Pu", "9d", 0.5, 0, 0.5], ["Ru", "3b", 0, 0, 0.5], ["N", "6c", 0, 0, 0.2417], ["N", "18h", 0.1672, 0.8328, 0.094]], "relaxed_in": "r²SCAN", "starting_structure": "a calculated one from the Alexandria database"}, "values": {"magnetic_order": "ferrimagnetic", "kind_of_order_is_decided_in_this_method": true, "net_moment_μB_per_formula_unit": 10.0, "magnetisation_T": 0.52, "site_moments_μB": {"Pu": 3.48, "Ru": -0.56, "N1": -0.12, "N2": -0.2}, "spin_polarisation_at_fermi_level_percent": 100, "whole_band_gap_of_the_insulating_spin_eV": 1.42, "with_spin_orbit": {"sizes_of_spin_moments_μB": {"Pu": 3.2, "Ru": 0.32, "N": 0.15}, "net_spin_moment_μB_per_formula_unit": 9.58}, "without_it_on_the_same_k_points": {"sizes_of_spin_moments_μB": {"Pu": 3.48, "Ru": 0.55, "N": 0.18}, "net_spin_moment_μB_per_formula_unit": 10.0}, "list_of_orders": [{"order": "parallel spins on Pu with Ru opposed (0.3 μB on Ru)", "energy_meV_per_magnetic_atom": 0}, {"order": "spins opposed in none of the Pu–Pu pairs at 3.37 Å, all of the Pu–Ru pairs at 3.37 Å and all of the Pu–Pu pairs at 5.96 Å (0.4 μB on Ru)", "energy_meV_per_magnetic_atom": 4.9}, {"order": "spins opposed in 1/3 of the Pu–Pu pairs at 3.37 Å and 1/3 at 5.96 Å (no moment on Ru)", "energy_meV_per_magnetic_atom": 15.9}]}, "ground_state": {"method": "r²SCAN", "program": "dft", "energy_above_hull_meV_per_atom": 36}, "notes_on_the_results": {"notes": ["By their coarse meshes of k-points, the list's energies can be several meV off.", "Spins are opposed in all of the Pu–Ru pairs at 3.38 Å.", "This is the lowest state found from nine collinear starts. The list's distances and energies, per Pu or Ru atom, are from rougher runs with fewer k-points, on the structure relaxed from parallel spins. The order that ends lowest has none of Pu–Pu at 3.37 Å, all of Pu–Ru at 3.37 Å and none of Pu–Pu at 5.96 Å opposed. The list leaves out further states, from +22 up.", "It is a half-metal, with its gap in the minority spin. DFT can miss strong correlation in the 5f bands of plutonium, so the real states at the Fermi level may be quite different.", "Spin–orbit coupling takes the ground state's density of states at the Fermi level from 0.24 to 0.12 per eV per atom."]}}